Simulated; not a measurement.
{"step": "SiH3SiH2SiH2* → SiH2SiH2* + SiH3*", "face": "Mo₃Si(110)", "about": "Part of a network of reactions for the thermal atomic layer deposition of Mo3Si on itself. The slab was cut from the crystal at rev-vdW-DF2's lattice (a = 4.891 Å), and is 6.7 Å thick, with its lowest 44% of atoms held and Si outermost. In rev-vdW-DF2 it had the lowest surface energy of 15 endings of 5 low-index faces that aren't polar, each in its smallest cell, at chemical potentials midway between those of the film's equilibria with its two neighbouring solids. In rev-vdW-DF2's tests of this slab with Cl, CO and an adatom, a finer k-mesh than the energies' moved an energy of adsorption by up to 0.008 eV (0.5%), a wider cell (where the site was the same) by 0.005 eV (0.3%), and more held layers by 0.05 eV (3.1%), where the percentages are of those energies' mean size.", "method": "Plane-wave PAW DFT in our DFT code. rev-vdW-DF2 made the structures and vibrations, from starts that learned potentials proposed, and r²SCAN+rVV10, optB88-vdW and RPBE are single points on those structures. optB88-vdW is close kin to rev-vdW-DF2, so their agreement shows little, and RPBE has no dispersion, so it binds large fragments too weakly. A star marks what is adsorbed. Each fragment is alone in its cell on a clean face, where a film that grows is crowded and rough. Energies are electronic, with no zero-point energy unless they say so. The slab is Mo48Si24, with its lowest 32 atoms held, in a cell of 1.35 nm² by 25 Å, with a dipole correction. Its k-mesh is 2×2 shifted for structures and 3×3 shifted for energies, which are extrapolated from a Gaussian smearing of 0.2 eV. Each energy had a search for lower electronic states. rev-vdW-DF2's also tested for a magnet, and the other methods have spin only where it found one. Wavenumbers are with the slab held still, so by the reduced mass the stretch of a bond to one of its atoms is too low, by up to about half where that atom is much the lighter. Reactants and products are each at their lowest found, and apart, from runs that aren't among those timed here. Atoms count as bonded within 1.22 times the sum of their covalent radii plus 0.1 Å, and hollows of different stacking aren't told apart.", "search": "The learned potential PET-MAD began 18 scans and 40 guesses with the bonds half made, and refined the lowest, which it also tried at 24 other places. Another learned potential climbed from 32 copies of the lowest tops. DFT tried 3 of the lowest paths, and a lower one may exist. Moves between sites and conformers are taken to be faster than the step. One calculator jumped between all these structures, which is the likely cause of any warning on its trajectory's energy.", "known_errors": ["Against 15 barriers of small molecules on Ru, Rh, Ir and NiAl, derived from measurements (three are those of functionals that match molecular beams, one of them RPBE), the mean absolute error was 0.41 eV (46% of the mean size) in rev-vdW-DF2, 0.50 (55%) in r²SCAN+rVV10, 0.35 (39%) in optB88-vdW and 0.16 (18%) in RPBE. On average rev-vdW-DF2 put the 7 from the gas 0.56 eV (77%) too low, the 5 splittings on the surface 0.29 eV (31%) too low and the 3 recombinations 0.28 eV (22%) too high. In rev-vdW-DF2, 29 differences between them of over 0.2 eV (0.87 on average) were 58% off, and 86% had the right sign. So rev-vdW-DF2 missed our pass mark (0.2 eV and 25%, with differences under 50% off and 85% right in sign). RPBE met it. Trends between faces are barely tested. No measured case had a halogen, a precursor or a large ligand, or was on Mo or a silicide.", "A random 162 steps were searched again on PET-MAD alone, about three times as hard and from another seed. In rev-vdW-DF2 its top was over 0.1 eV lower (about 14% of a typical barrier) in 24, and that much higher in 11. Only 10 of the lower ones were converged saddles that lead to the products, and those were at most 0.5 eV lower.", "As a test of the program alone, VASP made r²SCAN+rVV10 single points on the same structures for 1099 steps of smaller fragments without spin. Its barriers differed from our DFT code's by a mean 0.004 eV (0.6% of their mean size), and by at most 0.03."], "outcome": "The top is a saddle that was converged on DFT's forces, with a negative curvature along its mode. DFT relaxations from its two sides gave the structures before and after it. Those could stop at 0.05 eV/Å, so either may be a shelf and no true minimum.", "top_above_the_reactants_eV": {"rev-vdW-DF2": 0.21, "r²SCAN+rVV10": 0.2, "optB88-vdW": 0.28, "RPBE": 0.29, "range": "0.09 eV, 37% of their mean size (0.08 eV without RPBE)"}, "reaction_energy_eV": {"rev-vdW-DF2": -1.05, "r²SCAN+rVV10": -1.26, "optB88-vdW": -0.79, "RPBE": -0.88, "range": "0.47 eV, 47% of their mean size (0.47 eV without RPBE)", "signs": "agree"}, "rates": {"about": "By transition-state theory, at kT/h over the highest in free energy of the top and the two sides, with no tunnelling, diffusion or count of equivalent paths. Where two fragments meet, a constant is per site, and is to be multiplied by both coverages. The adsorbate's atoms vibrate harmonically on a rigid slab, with imaginary modes and those under 50 cm⁻¹ raised to that, which understates the entropy of what is loosely bound.", "°C": [200, 300, 400], "forward": {"rev-vdW-DF2_zero_point_change_to_the_top_eV": -0.03, "rev-vdW-DF2_prefactor_over_the_top_at_300_°C_per_s": "2.5e+12", "log10_rate_constant_per_s": {"rev-vdW-DF2": [10.5, 10.8, 11.1], "r²SCAN+rVV10": [10.5, 10.9, 11.1], "optB88-vdW": [9.8, 10.2, 10.6], "RPBE": [9.6, 10.2, 10.5], "range": [0.9, 0.7, 0.6], "range_without_RPBE": [0.7, 0.7, 0.5]}}, "backward": {"rev-vdW-DF2_zero_point_change_to_the_top_eV": 0.02, "rev-vdW-DF2_prefactor_over_the_top_at_300_°C_per_s": "1.2e+13", "log10_rate_constant_per_s": {"rev-vdW-DF2": [-0.7, 1.8, 3.5], "r²SCAN+rVV10": [-2.8, 0.0, 2.0], "optB88-vdW": [1.4, 3.5, 4.9], "RPBE": [0.3, 2.6, 4.2], "range": [4.2, 3.5, 2.9], "range_without_RPBE": [4.2, 3.5, 2.9]}}}, "in_rev-vdW-DF2": {"apart": {"SiH3SiH2SiH2*": "Si to 2 Mo and 1 Si; H to 1 Mo (×2); Si to 2 Mo and 2 Si", "SiH2SiH2*": "Si to 2 Mo and 2 Si (×2); H to 1 Mo (×2)", "SiH3*": "Si to 2 Mo and 2 Si; H to 1 Mo (×2)"}, "along_the_path": {"before": {"eV_against_the_top_on_the_structures_mesh": -0.17, "parting_Si4–Si7_Å": 2.42, "bonded": "Si to 2 Mo and 1 Si; H to 1 Mo (×2); Si to 2 Mo and 2 Si"}, "top": {"eV_against_the_top_on_the_structures_mesh": 0.0, "parting_Si4–Si7_Å": 2.69, "bonded": "Si to 2 Mo and 1 Si; H to 1 Mo (×2); Si to 2 Mo and 2 Si; Si to 1 Si"}, "after": {"eV_against_the_top_on_the_structures_mesh": -0.31, "parting_Si4–Si7_Å": 3.53, "bonded": "Si to 2 Mo and 1 Si; H to 1 Mo (×2); Si to 2 Mo and 2 Si; Si to 1 Si"}}, "at_the_top": {"bonds_to_the_slab_Å": {"Si1–Si(s)": [2.34], "Si1–Mo(s)": [2.52, 2.59], "H2–Mo(s)": [1.83], "Si4–Mo(s)": [2.54, 2.59], "Si4–Si(s)": [2.64, 2.68], "H6–Mo(s)": [1.82], "Si7–Si(s)": [2.62]}, "own_bonds_Å": {"Si1–H2": 1.7, "Si1–H3": 1.49, "Si1–Si4": 2.59, "Si4–H5": 1.5, "Si4–H6": 1.72, "Si4–Si7": 2.69, "Si7–H8": 1.5, "Si7–H9": 1.5, "Si7–H10": 1.5}, "bader_charge_e": -0.41, "bader_charges_e": {"Si1": 0.97, "Si4": 0.94, "Si7": 1.8}, "work_function_eV": {"clean": 4.7, "with_it": 4.56}, "d_band_centre_of_the_bonded_atoms_when_clean_eV": -0.28, "largest_move_of_a_slab_atom_Å": 0.2, "wavenumbers_cm-1": "114i 99 117 123 176 191 221 243 291 321 422 465 477 522 538 587 606 638 835 883 908 1076 1144 1516 1545 2060 2076 2093 2128 2138", "structure_Å": "Si1 0.00 0.00 1.50; H2 0.12 -1.69 1.38; H3 0.37 0.04 2.95; Si4 -2.33 1.14 1.55; H5 -2.46 1.91 2.84; H6 -4.03 1.19 1.33; Si7 -2.78 -1.29 2.61; H8 -1.61 -1.75 3.42; H9 -3.57 -2.51 2.20; H10 -3.70 -0.51 3.50; Mo(s) 0.00 -1.72 -0.44; Mo(s) -0.82 1.31 -0.49; Si(s) 1.71 0.55 0.00; Mo(s) -3.93 1.07 -0.48; Si(s) -2.43 -1.00 0.02; Si(s) -2.39 3.33 0.01"}}, "run_times": ["a search for a fragment's poses with the learned potential PET-MAD (82 atoms): 605 s on 16 vCPUs (AMD EPYC).", "a search for a step's saddles with the learned potential PET-MAD (82 atoms): 826 s on 16 vCPUs (AMD EPYC).", "rev-vdW-DF2 search for a saddle and its ends in our DFT code, with the learned potential PET-MAD choosing the steps, 2 runs (82 atoms): 574 to 626 s each on 16 vCPUs (AMD EPYC).", "rev-vdW-DF2 relaxation of a slab in our DFT code (72 atoms): 31 s on 16 vCPUs (AMD EPYC).", "rev-vdW-DF2 single point on a slab in our DFT code, with a search for lower electronic states, 3 runs (72 to 82 atoms): 15 to 430 s each on 16 vCPUs (AMD EPYC).", "r²SCAN+rVV10 single point on a slab in our DFT code, with a search for lower electronic states, 2 runs (72 to 82 atoms): 108 to 272 s each on 16 vCPUs (AMD EPYC).", "optB88-vdW single point on a slab in our DFT code, with a search for lower electronic states, 2 runs (72 to 82 atoms): 43 to 71 s each on 16 vCPUs (AMD EPYC).", "RPBE single point on a slab in our DFT code, with a search for lower electronic states, 2 runs (72 to 82 atoms): 35 to 67 s each on 16 vCPUs (AMD EPYC).", "searches for saddles and their ends with a learned potential, and not DFT (82 atoms): 16 s on one shared H100.", "rev-vdW-DF2 force constants of an adsorbate by finite differences in our DFT code, 2 runs (82 atoms): 523 to 680 s each on 16 vCPUs (AMD EPYC)."]}